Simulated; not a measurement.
{"formula": "BaAlF5", "space_group": "P2_12_12_1", "property": "Seebeck coefficient against doping and temperature", "of": {"carriers": "holes"}, "method": {"name": "Boltzmann equation at a constant relaxation time, on r²SCAN's bands with spin–orbit coupling", "program": "The DFT code and BoltzTraP2 26.3.1", "known_error": "In our only tests with gaps over 1 eV in r²SCAN, on three oxides and TiCoSb, whose gaps reach 2.2 eV, it fell short of all 14 measured coefficients, typically by a third. Our checks add no k-points between the lines that a note describes, so a value can occasionally be off by several times what they show, above all where many bands cross near an edge, as in a supercell."}, "notes": ["Each mass is that of one parabolic band with as many holes and the same conductivity or Seebeck coefficient.", "The values without an axis are for grains of all orientations side by side.", "While one sign of carrier conducts, the coefficient depends on how the relaxation time changes with energy, and not on its length. The second set of values has scattering in proportion to the density of states, which in doped crystals missed measurements by more, nearly always falling short, and sometimes had the wrong sign.", "Doping only moves the Fermi level in the static crystal's bands, which is crude at 10²¹ per cm³. Phonon drag and polarons are left out, and whether the crystal can be so doped or so heated isn't calculated.", "The remaining notes are on the crystal's structure and ground state.", "The gap of a halide in r²SCAN is typically 25 to 35% too narrow, by our tests."], "caution": "Some of these results are doubtful; see the notes after them.", "values": {"net_doping_per_cm3": [1e+18, 1e+19, 1e+20, 1e+21], "seebeck_coefficient_microvolt_per_K": {"300 K": [779, 580, 383, 193], "600 K": [860, 661, 463, 267], "900 K": [899, 701, 502, 305]}, "seebeck_coefficient_with_scattering_by_density_of_states_microvolt_per_K": {"300 K": [720, 522, 325, 137], "600 K": [822, 624, 426, 233], "900 K": [876, 678, 480, 284]}, "seebeck_coefficient_by_axis_microvolt_per_K": {"a": {"300 K": [787, 588, 391, 204], "600 K": [867, 668, 470, 274], "900 K": [897, 699, 500, 302]}, "b": {"300 K": [775, 577, 379, 185], "600 K": [860, 661, 463, 268], "900 K": [918, 720, 521, 326]}, "c": {"300 K": [null, null, null, null], "600 K": [null, null, null, null], "900 K": [null, null, null, null]}}, "conductivity_over_relaxation_time_1e18_per_ohm_m_s": {"300 K": [0.0019, 0.019, 0.18, 1.6], "600 K": [0.0011, 0.011, 0.11, 1.1], "900 K": [0.00086, 0.0086, 0.086, 0.83]}, "conductivity_over_relaxation_time_by_axis_1e18_per_ohm_m_s": {"a": {"300 K": [0.0032, 0.032, 0.31, 2.8], "600 K": [0.0021, 0.021, 0.21, 2.0], "900 K": [0.0016, 0.016, 0.16, 1.6]}, "b": {"300 K": [0.0013, 0.013, 0.13, 1.1], "600 K": [0.00075, 0.0075, 0.075, 0.71], "900 K": [0.00059, 0.0059, 0.059, 0.58]}, "c": {"300 K": [null, null, null, null], "600 K": [null, null, null, null], "900 K": [null, null, null, null]}}, "fermi_level_below_the_valence_band_top_eV": {"300 K": [-0.18, -0.12, -0.06, 0.01], "600 K": [-0.42, -0.3, -0.18, -0.06], "900 K": [-0.67, -0.5, -0.32, -0.13]}, "conductivity_mass_in_electron_masses": {"300 K": [15, 15, 15, 17], "600 K": [25, 25, 25, 26], "900 K": [33, 33, 33, 34]}, "seebeck_mass_in_electron_masses": {"300 K": [9.1, 9.1, 9.1, 9.1], "600 K": [8.5, 8.5, 8.5, 8.4], "900 K": [7.7, 7.7, 7.7, 7.6]}, "highest_power_factor_over_relaxation_time_1e10_W_per_m_K2_s": {"300 K": 6.1, "600 K": 7.7, "900 K": 7.7}, "doping_at_that_power_factor_per_cm3": {"300 K": 1e+21, "600 K": 1e+21, "900 K": 1e+21}, "seebeck_coefficient_at_that_power_factor_microvolt_per_K": {"300 K": 193, "600 K": 267, "900 K": 305}, "gap_of_these_bands_eV": 8.7}, "structure": {"cell": {"a": 4.873, "b": 5.625, "c": 13.695}, "sites": [["Ba", "4a", 0.2272, 0.1592, 0.3422], ["Al", "4a", 0.1787, 0.1492, 0.0841], ["F", "4a", 0.0269, 0.8444, 0.4988], ["F", "4a", 0.0495, 0.8999, 0.0197], ["F", "4a", 0.1074, 0.6492, 0.3318], ["F", "4a", 0.15, 0.0484, 0.667], ["F", "4a", 0.2008, 0.5954, 0.6483]], "relaxed_in": "r²SCAN", "starting_structure": "a measured one from the Crystallography Open Database"}, "ground_state": {"method": "r²SCAN", "program": "dft", "energy_above_hull_meV_per_atom": 0, "magnetic_order": "none"}, "notes_on_the_results": {"notes": ["The holes are so heavy that they may hop rather than move in bands, which the calculation assumes.", "The bands have a gap of 8.70 eV, against a gap of 8.69 eV without spin–orbit coupling.", "The sums count the calculated bands' states within 1.2 eV of the band edges, with BoltzTraP2's limit on the Fermi function's argument (fd._FD_XMAX) set to 60. For the second set, our script finds the mean squared velocity at each energy in bins of 0.005 meV, on up to eight randomly shifted k-meshes.", "BoltzTraP2 interpolated the bands from 360 k-points that symmetry leaves distinct, and misses further points near the edges by about 1 meV. The crystal's lattice planes lie up to 13.7 Å apart, so each k-point near a band edge was put on a line of 16 across the zone, at right angles to those planes. As a check, the sums were repeated with lines of half as many, and with a Fourier series that is smoother from one line to the next, each time with other random shifts. That changes the given tables of Seebeck coefficients and conductivities by 3% or less, with a coefficient's size taken as at least 86 μV/K and at most 500. Any that it changes by over 5%, or doesn't give, is null, as is an axis's coefficient wherever its conductivity is. So is any mass or power factor that rests on one, or itself changes by over 10%, or whose best doping isn't settled.", "The highest power factor is sought among the dopings of 10¹⁷ to 10²¹ per cm³ that give the coefficient the carriers' own sign, and leave the Fermi level within 0.5 eV of the gap. At 300, 600 and 900 K it is still rising at one of those limits."]}, "run_times": {"this_property": ["r²SCAN+SOC single point with band energies, 5 runs (28 atoms, 24 k-points): from 71 s (bands at 27 k-points) to 8.3 min (bands at 139 k-points) on 16 vCPUs, summing to 17 min.", "BoltzTraP2, band interpolation and Boltzmann transport, 3 runs (28 atoms, 66 bands): from 68 s (194 irreducible k-points) to 1.7 min (360 irreducible k-points) on 4 vCPUs (Intel Xeon), summing to 4.0 min.", "Together these used 4.7 vCPU-hours."]}}